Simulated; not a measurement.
{"formula": "Sr2HgSbP", "space_group": "Cmc2_1", "property": "band gap", "method": {"name": "HSE06, without phonons or spin–orbit coupling, but for the values that name the coupling", "program": "dft", "known_error": "In our tests on 27 semiconductors to which it gave under 1 eV, HSE06 missed the measured gap by 0.2 eV on average."}, "notes": ["The change that spin–orbit coupling makes to the gap is from HSE06 made self-consistent with it.", "The remaining notes are on the crystal's structure and ground state.", "The ground state's two gaps alone don't show whether spin–orbit coupling has inverted the bands."], "caution": "Some of these results are doubtful; see the notes after them.", "values": {"band_gap_eV": 0.51, "gap_type": "direct", "valence_top_at": "Γ", "conduction_bottom_at": "Γ", "least_direct_gap_eV": 0.51, "band_gap_with_spin_orbit_eV": 0.46, "least_direct_gap_with_spin_orbit_eV": 0.46}, "structure": {"cell": {"a": 4.528, "b": 16.586, "c": 7.892}, "sites": [["Sr", "4a", 0, 0.0339, 0], ["Sr", "4a", 0, 0.2226, 0.3896], ["Hg", "4a", 0, 0.4055, 0.1689], ["Sb", "4a", 0, 0.422, 0.7904], ["P", "4a", 0, 0.1701, 0.7558]], "relaxed_in": "r²SCAN+rVV10", "starting_structure": "a calculated one from the Open Quantum Materials Database"}, "ground_state": {"method": "r²SCAN+rVV10", "program": "dft", "energy_above_hull_meV_per_atom": 4, "band_gap_eV": 0.22, "band_gap_with_spin_orbit_eV": 0.21, "magnetic_order": "none"}, "notes_on_the_results": {"notes": ["In so narrow a gap the coupling may have inverted the bands, which this calculation doesn't check."]}, "run_times": {"this_property": ["HSE06 single point (10 atoms, 48 k-points): 36 s on 16 vCPUs (Intel Xeon).", "HSE06 single point with band energies, 3 runs (10 atoms): from 22 s (45 k-points, bands at 3 k-points) to 42 s (45 k-points, bands at 5 k-points) on 16 vCPUs, summing to 96 s.", "HSE06+SOC single point with band energies, 2 runs (10 atoms, 45 k-points): 2.4 min (bands at 1 k-point) and 3.9 min (bands at 5 k-points) on 32 vCPUs (Intel Xeon).", "Together these used 3.9 vCPU-hours."]}}